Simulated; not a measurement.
{"formula": "Rh2IrGa3", "space_group": "P4/mmm", "property": "optical response and colour of a metal", "method": {"name": "r²SCAN", "program": "dft", "known_error": "In our tests on 21 metals, its reflectance near 633 nm missed the measured one by 4 percentage points in the median, but by 19 to 28 in copper, TiN and AuAl₂, and in an earlier test by 38 in VN."}, "notes": ["The spectrum is that of independent particles, without local fields or spin–orbit coupling. The free electrons' damping isn't calculated, but taken as 0.1 eV. The transitions between bands are smeared by 0.1 eV, and their lifetimes, which would smooth peaks and dips, are left out.", "A reflectance is a flat surface's at normal incidence, and the colour is that of its mirror reflection in daylight. They and ε are means over polarisations. The film is free-standing and has that mean ε, and the sunlight is AM1.5G. The sphere is far smaller than the wavelength, and a value for a range is a mean over photon energy.", "The lowest plasmon is taken as the first energy at which ε₁ rises through zero with an ε₂ under 2, or under 5 if that zero is sharp. The strongest peak of energy loss can lie far higher. Over 8 eV ε₁ often grazes zero, so the plasmon can be many eV wide, and another zero could have counted. Its energy hasn't been tested against measurement."], "structure": {"cell": {"a": 3.01, "c": 9.039}, "sites": [["Rh", "2g", 0, 0, 0.3342], ["Ir", "1a", 0, 0, 0], ["Ga", "1d", 0.5, 0.5, 0.5], ["Ga", "2h", 0.5, 0.5, 0.1695]], "relaxed_in": "r²SCAN", "starting_structure": "a calculated one from the Alexandria database"}, "values": {"unscreened_plasma_energy_of_free_electrons_eV": 4.8, "least_unscreened_plasma_energy_over_polarisations_eV": 4.64, "polarisation_of_plasmon_and_onset": "none, as they are those of the mean ε", "lowest_plasmon_eV": 19.62, "interband_onset_eV": null, "reflectance_percent": {"450 nm": 47, "550 nm": 46, "633 nm": 46, "650 nm": 46}, "permittivity_at_633_nm": {"ε1": 4.7, "ε2": 16}, "interband_ε2": {"0.5 eV": 17, "0.75 eV": 19, "1 eV": 23, "1.25 eV": 22, "1.5 eV": 17, "2 eV": 15, "3 eV": 12, "5 eV": 5.4}, "colour_CIELAB": {"L*": 74, "a*": -1, "b*": -1, "C*": 1}, "sunlight_absorbed_by_an_opaque_piece_percent": 47, "daylight_through_a_10_nm_film_percent": 27, "width_of_hyperbolic_range_eV": 0.0, "absorption_of_a_small_sphere_in_water_um2_per_um3": {"400 to 700 nm": 15, "700 to 1350 nm": 7.2}, "mean_interband_ε2_from_800_to_2500_nm": 20}, "ground_state": {"method": "r²SCAN", "program": "dft", "energy_above_hull_meV_per_atom": 2, "magnetic_order": "none"}, "notes_on_the_results": {"notes": ["The free electrons' plasma energy is 4.80 eV (4.9 across c and 4.6 along c). The mean ε₁ first rises through zero at 1.56 eV, but with an ε₂ of 16 that is too damped to count as a plasmon. The lowest zero that is sharp, or has little loss, is the plasmon at 19.62 eV.", "Up to 8 eV, the mean ε₂ of the transitions between bands has local peaks of 23 at 1.1 eV and 12 at 7.1 eV. It is already over 1 at 0.3 eV, the lowest energy that is looked at, so no onset is given. A clear window, in which it stays under 1 just above the plasmon, is looked for only where the plasmon lies under 5 eV.", "Between 0.5 and 5 eV, a small sphere of it in water absorbs with its most prominent peak at 4.76 eV, where its cross-section for each volume is 57 μm² per μm³ and ε is 0.52 + 6.2i for the polarisation that absorbs most. The sphere's plasmon needs ε₁ near −3.5 and a small ε₂.", "From 4.19 eV to 4.56 eV, ε₁ is negative for one polarisation and positive for another, and that is the widest of several such stretches. But to count as hyperbolic it has to be larger in size than ε₂ in both, and no such range is 0.05 eV wide. Within that stretch it comes nearest at 4.50 eV, where ε is −0.24 + 7.3i across c and 0.26 + 7.4i along c."]}, "run_times": {"this_property": ["r²SCAN single point with independent-particle optics (6 atoms, 726 k-points, 363-point k-mesh for the optics, 88 bands, k·p interpolation between the k-points): 47 s on 4 vCPUs (AMD EPYC)."]}}